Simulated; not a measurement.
{"title": "Diffusion of Ge through RuTi, by Ti vacancies", "series": ["Ge in intermetallic compounds, on a host atom's site", "Guests in RuTi, on the Ti site"], "method": "Plane-wave PAW DFT in our DFT code, in a neutral periodic cell of the ideal crystal, of fixed size, at 0 K, with no zero-point energy or spin–orbit coupling. The learned potential PET-OMat-S 1.0 proposed starting structures, and gives none of the values. r²SCAN relaxed them with quicker settings: a 2×2×2 k-mesh, a smearing of 0.2 eV, coarser grids, larger cores for a host's late metals, and plane waves that fade out around 390 eV. r²SCAN's energies are single points at those structures, on a 5×5×5 mesh (interpolated from a coarser one) with that cutoff at 450 eV and a search for lower electronic and magnetic states, and are extrapolated from a smearing of 0.1 eV to none. PBEsol, RPBE and optB86b-vdW gave single points on the coarse mesh, with spin only where r²SCAN has moments and with those structures stretched to each one's own lattice, and take r²SCAN's correction for the mesh.", "search": "The potential found 7 forms and tried 34 paths between them. r²SCAN then made 8 relaxations, screened the saddles that could matter by single points, and made 2 climbing-image elastic bands, from bent starts. No saddle's vibrations were calculated. The search allows one vacancy, within 5.6 Å of the guest, and at most one host atom on a wrong site, so it leaves out clusters of vacancies. This is diffusion through the perfect lattice, while in a real film grain boundaries are often much faster.", "definitions": "The migration barrier is the highest saddle of the lowest path found on which the guest can travel without end, over the defect's lowest form. The pair has to travel as a whole, so the vacancy must also get round the guest, or leave it and come back. A binding energy is positive where the two attract. The activation energies are the highest saddle over the lone guest on its site, with and without the cost of making the vacancy, and hold at low temperature while few guests are paired. But where a vacancy costs less than the binding energy, most guests on these sites are paired in equilibrium, so the one with equilibrium vacancies counts from the pair, and equals the migration barrier. Clusters aren't allowed for. A guest that prefers another sort of site has to pay that difference too. A removed host atom goes to a reservoir at either of two limits. Each is where the host meets that pure element (hexagonal close-packed Ru; hexagonal close-packed Ti) or, if that comes first, where the other element's vacancies cost nothing. Each method has its own limits, which are named as in r²SCAN. These are outer bounds, which ignore antisites, the host's other compounds and any that the guest would form. A relaxation volume is by how much the defect would swell a free crystal, and directions are on the conventional cell's three axes.", "known_errors": "Against measurements, the main method's activation energies with equilibrium vacancies, taken at a pure element's chemical potential or midway between the two and not at these records' narrower limits, were 51% off on average (2.25 eV, and at worst 101% too high, for Mo in MoSi₂) for 10 cases in TiC, ZrC, NbC, NiAl, MoSi₂, TiSi₂, CoSi₂ and TiN, and 9 were too high. That misses our mark for the values. The other functionals erred alike. The cell's size and the search's limits explain a part. The rest, which wasn't tested, is probably that real samples are off stoichiometry, and diffuse by clusters of defects or along boundaries. So diffusion in a real film may be many decades faster. The barrier wasn't checked apart from the other terms. In tests, a final mesh 1.6 times as dense moved 9 barriers by 0.01 eV on average (0.4% of their size, and 0.03 eV at most), and 21 vacancies' formation energies by 0.03 eV on average (1.4% of their size, and 0.13 eV at most). Cells of twice the size moved 14 barriers by 0.09 eV on average (3.0% of their size, and 0.39 eV at most), and 12 vacancies' formation energies by 0.07 eV on average (2.3% of their size, and 0.29 eV at most). VASP in our DFT code's place moved 7 barriers by 0.01 eV on average (0.3% of their size, and 0.02 eV at most), and 4 vacancies' formation energies by 0.01 eV on average (0.3% of their size, and 0.02 eV at most). The search can miss a lower path or form. Of 53 routes that a test searched again, twice as hard and with other potentials, 4 ended with a saddle or a resting form over 0.1 eV lower, and 2 with one that much higher, by up to 23% of the barrier. Binding energies are less sure in proportion. The denser mesh moved 7 of them by 0.03 eV on average (9% of their size, and 0.06 eV at most), and the larger cells moved 10 by 0.04 eV (10%, and 0.14 eV at most).", "doubts": ["Some of these results are doubtful; see the notes after them."], "host": {"name": "RuTi", "structure": "CsCl type", "space_group": "Pm-3m (221)", "r²SCAN lattice constants, Å": [3.066, 3.066, 3.066], "r²SCAN bulk modulus, GPa": 229, "supercell": "108 sites, at least 13.01 Å from their images", "formation energy, eV per atom": {"r²SCAN": -0.85, "PBEsol": -0.75, "RPBE": -0.74, "optB86b-vdW": -0.76}, "r²SCAN mean Bader charges, e": {"Ru": -1.45, "Ti": 1.45}, "r²SCAN chemical potentials, in eV from the pure elements'": {"Ru-rich": {"Ru": 0.0, "Ti": -1.7}, "Ti-rich": {"Ru": -1.7, "Ti": 0.0}}}, "values": {"migration barrier, eV": {"r²SCAN": 2.71, "PBEsol": 2.72, "RPBE": 2.51, "optB86b-vdW": 2.65}, "vacancy's formation energy, eV": {"against pure Ti": {"r²SCAN": 3.86, "PBEsol": 3.66, "RPBE": 3.38, "optB86b-vdW": 3.44}, "Ru-rich": {"r²SCAN": 2.16, "PBEsol": 2.15, "RPBE": 1.9, "optB86b-vdW": 1.91}, "Ti-rich": {"r²SCAN": 3.86, "PBEsol": 3.66, "RPBE": 3.38, "optB86b-vdW": 3.44}}, "activation energy with equilibrium vacancies, eV": {"Ru-rich": {"r²SCAN": 4.84, "PBEsol": 4.89, "RPBE": 4.39, "optB86b-vdW": 4.57}, "Ti-rich": {"r²SCAN": 6.54, "PBEsol": 6.4, "RPBE": 5.87, "optB86b-vdW": 6.1}}, "binding energy of the lowest pair, eV": {"r²SCAN": 0.04, "PBEsol": -0.01, "RPBE": 0.03, "optB86b-vdW": -0.01}, "activation energy at a fixed concentration of vacancies, eV": {"r²SCAN": 2.68, "PBEsol": 2.74, "RPBE": 2.49, "optB86b-vdW": 2.66}, "r²SCAN binding energy of a pair 5.31 Å apart, partly with the quicker settings, eV": -0.09, "the path's highest hop that moves the guest": {"in which": "the guest moves 2.95 Å", "its top over the lowest pair, eV": {"r²SCAN": 1.88, "PBEsol": 1.94, "RPBE": 1.7, "optB86b-vdW": 1.82}}, "directions": "That barrier is for travel in all three dimensions.", "agreement": "r²SCAN, PBEsol, RPBE and optB86b-vdW put the migration barrier from 2.51 to 2.72 eV, a spread of 8% of r²SCAN's value."}, "rates": {"about": "Each is log₁₀ of a rate in s⁻¹, as ν exp(−E/kT) with that functional's energy. ν is 5.8 THz, the frequency in a sine-shaped well of the limiting hop's r²SCAN height, length and mass. That leaves out the entropy and the number of equivalent hops, which can add two or more decades, and an error of 0.1 eV is 0.75 decades at 400 °C.", "one pair's passages over the highest saddle": {"100 °C": {"r²SCAN": -23.9, "PBEsol": -24.0, "RPBE": -21.2, "optB86b-vdW": -23.0}, "400 °C": {"r²SCAN": -7.6, "PBEsol": -7.6, "RPBE": -6.1, "optB86b-vdW": -7.1}, "800 °C": {"r²SCAN": 0.0, "PBEsol": -0.0, "RPBE": 1.0, "optB86b-vdW": 0.3}}}, "the lowest form, in r²SCAN": {"form": "The guest is on a site of Ti, 0.06 Å from its centre. Empty site: Ti (3.0 Å from the guest).", "guest's nearest atoms' distances, Å": {"Ru": [2.62, 2.62, 2.62, 2.62, 2.7, 2.7, 2.7, 2.7], "Ti": [3.01, 3.01, 3.01, 3.01, 3.09]}, "guest's Bader charge, e": -0.01, "guest's Bader volume, Å³": 14.4, "guest's moment, μB": 0.0, "relaxation volume, Å³": -8.3, "atoms around the guest (x y z from it, Å)": "Ru 1.54 -1.45 1.54; Ru 1.54 -1.45 -1.54; Ru -1.54 -1.45 -1.54; Ru -1.54 -1.45 1.54; Ru 1.53 1.61 -1.53; Ru -1.53 1.61 -1.53; Ru 1.53 1.61 1.53; Ru -1.53 1.61 1.53; Ti 3.01 0.05 0.00; Ti -3.01 0.05 0.00; Ti 0.00 0.05 3.01; Ti 0.00 0.05 -3.01; Ti 0.00 3.09 0.00"}, "the highest saddle, in r²SCAN": {"on a hop in which": "an atom of Ti moves 2.87 Å", "that atom's nearest atoms' distances, Å": {"Ru": [2.36, 2.36, 2.36, 2.36]}, "guest's nearest atoms' distances, Å": {"Ru": [2.63, 2.63, 2.65, 2.65, 2.67, 2.67, 2.69, 2.69], "Ti": [3.0, 3.05, 3.05, 3.05, 3.05]}, "guest's Bader charge, e": -0.01, "guest's Bader volume, Å³": 14.3, "guest's moment, μB": 0.0, "relaxation volume, Å³": -3.1, "atoms around the guest (x y z from it, Å)": "Ru 1.50 -1.55 -1.51; Ru 1.50 1.55 -1.51; Ru 1.38 -1.66 1.54; Ru 1.38 1.66 1.54; Ru -1.56 1.53 -1.52; Ru -1.56 -1.53 -1.52; Ru -1.57 1.53 1.55; Ru -1.57 -1.53 1.55; Ti 0.00 0.00 -3.00; Ti -3.05 0.00 0.01; Ti -0.04 3.05 -0.01; Ti -0.04 -3.05 -0.01; Ti 0.04 0.00 3.05; Ti 3.07 0.00 1.52"}, "path": {"about": "Energies here are r²SCAN's with the quicker settings, over form A, which is the lowest with the final ones. These hops can be repeated without end, and each round advances the guest by 2.17 Å along [1 1 0] on average.", "forms": {"A": {"energy, eV": 0.0, "form": "The guest is on a site of Ti, 0.06 Å from its centre. Empty site: Ti (3.0 Å from the guest)."}, "B": {"energy, eV": 0.06, "form": "The guest is on a site of Ti, 0.01 Å from its centre. Empty site: Ti (4.3 Å from the guest)."}}, "hops": [{"from": "A", "to": "B", "in which": "an atom of Ti moves 2.87 Å", "top, eV": 2.73}, {"from": "B", "to": "A", "in which": "an atom of Ti moves 2.87 Å", "top, eV": 2.73}, {"from": "A", "to": "A", "in which": "the guest moves 2.95 Å", "top, eV": 1.87}]}, "notes_on_the_results": {"doubts": ["A host atom's hop limits the path, and atoms can take wrong sites well under its top. Cycles with two host atoms on wrong sites weren't tried, so the barrier is an upper bound."]}, "run_times": ["r²SCAN relaxation of the perfect supercell, in our DFT code (108 atoms): 68 s on 16 vCPUs (AMD EPYC).", "r²SCAN single points at the full cutoff, on the fine mesh with a search for lower electronic states, and on the coarse mesh, in our DFT code, 2 runs (107 to 108 atoms): 961 to 984 s each on 16 vCPUs (AMD EPYC).", "single points in PBEsol, RPBE, optB86b-vdW, in our DFT code, 2 runs (107 to 108 atoms): 192 to 217 s each on 8 vCPUs (AMD EPYC).", "relaxations of a reference crystal or molecule in each functional, in our DFT code, 8 runs (2 to 8 atoms): 6 to 20 s each on 8 vCPUs (AMD EPYC).", "a search for forms and paths with the learned potential PET-OMat-S 1.0, which only proposes structures (107 atoms): 312 s on 8 vCPUs (AMD EPYC).", "a stretch of the search for the lowest path, which is many r²SCAN relaxations and elastic bands, in our DFT code (107 atoms): 65 s on one H100.", "r²SCAN single points at the full cutoff, on the fine mesh with a search for lower electronic states, and on the coarse mesh, in our DFT code, 5 runs (107 to 108 atoms): 39 to 51 s each on one H100.", "single points in PBEsol, RPBE, optB86b-vdW, in our DFT code, 2 runs (107 to 108 atoms): 11 to 26 s each on one H100.", "a search for single sites' forms with the learned potential PET-OMat-S 1.0, which only proposes structures, 2 runs (107 to 108 atoms): 37 to 243 s each on 4 vCPUs (AMD EPYC).", "r²SCAN relaxations of one site, in our DFT code, 2 runs (107 to 108 atoms): 143 to 157 s each on 8 vCPUs (AMD EPYC, AMD EPYC 9755)."]}